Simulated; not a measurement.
{"stack_from_the_bottom_up": "Cu(111) | 4 atomic planes of Ta(110) | Ru(0001)", "subject": "The electrical resistance and the adhesion of a thin crystalline layer between two conductors, as at the floor of a via in a chip's wiring.", "series": ["Cu(111) | 4 atomic planes of Ta(110) | another conductor (what changes is that conductor, and with it the match of the lattices)", "Ru(0001) | 4 atomic planes of Ta(110) | another conductor (what changes is that conductor, and with it the match of the lattices)", "Liners between Cu(111) and Ru(0001) (what changes is the liner, which is one sheet, a film of about 1 nm, or a few such films)"], "method": {"structure": "Plane-wave PAW r²SCAN in our DFT code, at 0 K, with a smooth cutoff centred on 450 eV and no spin–orbit coupling. The slab has 307 atoms and 139 Å², with vacuum beyond it and a dipole correction. Its crystals share one plane lattice, at which each bulk was relaxed along the normal. Each lead's outer planes keep that bulk's spacing, and the upper ones move as one block. The rest was relaxed with 6 k-points in the plane and 0.2 eV of Gaussian smearing, without spin.", "search": "The learned potentials PET-MAD-XS and PET-MAD proposed forms, in 360 relaxations and short anneals. Those varied each crystal's translation and twin, and the number of each lead's atoms at its face (by whole formula units), which come from or go to its bulk. 2 of 2 independent searches ended within 0.01 J/m² of PET-MAD's lowest. r²SCAN relaxed 6 forms, and the lowest that kept both leads' crystals whole is given, whose start PET-MAD had put 0.01 J/m² over its own. The faces, their terminations and orientation, and the repeat were chosen, and not searched. The interfaces were kept sharp, so mixing and reaction weren't tried.", "resistance": "Landauer transmission at zero bias between two semi-infinite perfect crystals, from plane-wave PAW DFT in our DFT code, in r²SCAN, PBEsol and LAK (the meta-GGA of Lebeda, Aschebrock and Kümmel), all on one structure. The junction's potential comes from a slab of 564 atoms, with about 15 Å or more of each crystal, k-points that span 38 Å or more, a Gaussian smearing of 0.1 eV and no search for lower electronic states. Each crystal's potential comes from a bulk run of its own. The plane waves fade out smoothly around 450 eV in r²SCAN, 360 eV in PBEsol and 570 eV in LAK. The conductance per area, G, is averaged over the electrons' energies at 300 K, with the atoms at rest, and is summed over 32 inequivalent k-points in r²SCAN, on a fixed mesh of 10×6. With G₁ and G₂ the perfect crystals' ballistic conductances, the specific resistance is 1/G − (1/G₁ + 1/G₂)/2, a formula that takes the arriving electrons' directions to be randomised. 1 fΩ m² is 10⁻¹⁵ Ω m².", "adhesion": "The work of adhesion parts two materials. A bare lead is left with a perfect, pure face, for which any atoms come from or go to its bulk, and a film stays on its other side. Each half keeps the stack's plane lattice, and was shaken and relaxed by r²SCAN, with no search for reconstructions. The energies are single points with 12 k-points and 0.15 eV of smearing, extrapolated to none, each with a search for lower electronic states, which tries other magnetic orders in r²SCAN only. PBEsol and RPBE use r²SCAN's structures, scaled evenly to their own mean volume of the two leads."}, "checks_and_errors": {"resistance": "This method missed its lab check. On sharp joins of 27 pairs of elemental metals, the main method differed from the resistances measured in cold, mostly sputtered multilayers by a factor of 1.8 on average, with 16 too high, and several off by over threefold. A magnet counted by a quarter of the sum of its two spins' resistances. Without the 4 pairs that mix most in those samples the mean factor was 1.6. Where two pairs' measurements differ by over 75%, it ordered them rightly 83% of the time. Through a layer of h-BN it was many orders of magnitude under the one measurement, whose transferred sheet may not have been in clean contact. We found no usable measurement for a conducting liner, a residue or a compound's join. As a second code, SIESTA with TBtrans repeated 88 of our smaller junctions in PBEsol, on the same structures and by the same formula. Of those, 53 had a liner or residue, and 81 were drawn at random. It gave no result on 2 more. It hadn't finished 2 more. Our DFT code's whole resistance differed from SIESTA's by a median 1.9%, and by at most 17%.", "adhesion": "Works of adhesion missed our lab check, on 12 similar pairs, nearly all with Cu. Clean cells at 0 K differed from the measurements, most of which were made hot, by 99% of their size on average (10 too high).", "our_tests_of_these_stacks": "In 12 stacks, longer leads with refined k-points moved the resistance by under 4%, but by 9% through graphene. In eight, denser k-points moved the work by under 1%. Relaxing 4 Å more of each lead moved the work by up to 3%, and the resistance by up to 4% in six joins and by 5, 9 and 21% through three crystalline films. In 11 such stacks drawn at random, a search of twice the effort from another seed found a form over 0.01 J/m² lower once, by 0.08 J/m². The match matters more: Mo(001) | TiN(001) | Mo(001) had about three times the resistance and twice the adhesion with Mo[100] along TiN[110], atom for atom, as with their cube axes aligned, at 8:9 cells.", "limits": "The film has no vacancies or grain boundaries, and its atoms are at rest, so it lacks a real film's own resistivity, and its resistance needn't rise with its thickness. A real liner is often amorphous, off its formula or oxidised. A small repeat has no widely spaced misfit dislocations, and fixes the crystals' orientation and strain."}, "layers_in_r²SCAN": {"lower Cu": {"crystal": "fcc", "surface_cells": 25, "principal_strains_in_the_plane_percent": [1.4, -1.1], "strain_along_the_normal_percent": -0.1}, "Ta": {"crystal": "bcc", "surface_cells": 18, "principal_strains_in_the_plane_percent": [1.1, -1.2], "height_from_its_lowest_atom_to_its_highest_A": 7.04, "mean_and_largest_distance_of_an_atom_from_its_crystal's_site_A": [0.03, 0.08], "least_angle_between_its_closest_rows_and_those_of_the_crystal_below_deg": 10}, "upper Ru": {"crystal": "hcp", "surface_cells": 22, "principal_strains_in_the_plane_percent": [1.1, -1.4], "strain_along_the_normal_percent": 0.1, "least_angle_between_its_closest_rows_and_those_of_the_crystal_below_deg": 5}, "atoms_added_to_the_lower_and_the_upper_lead's_perfect_face": [0, 0]}, "resistance": {"by_method": {"r²SCAN": {"specific_resistance_fOhm_m2": 1.85, "conductance_per_fOhm_m2": 0.3853, "perfect_crystal's_ballistic_conductance_per_fOhm_m2": {"lower Cu": 1.12, "upper Ru": 1.69}, "percent_of_channels_reflected": {"lower Cu": 65.4, "upper Ru": 77.3}, "percent_that_must_reflect_for_want_of_a_channel_at_the_same_wavevector_of_this_cell": {"lower Cu": 0.0, "upper Ru": 34.0}, "change_in_the_resistance_on_every_other_k_point_percent": 2.5}, "PBEsol": {"specific_resistance_fOhm_m2": 1.72, "conductance_per_fOhm_m2": 0.405, "perfect_crystal's_ballistic_conductance_per_fOhm_m2": {"lower Cu": 1.11, "upper Ru": 1.68}, "percent_of_channels_reflected": {"lower Cu": 63.6, "upper Ru": 76.0}, "percent_that_must_reflect_for_want_of_a_channel_at_the_same_wavevector_of_this_cell": {"lower Cu": 0.0, "upper Ru": 34.0}, "change_in_the_resistance_on_every_other_k_point_percent": 3.4}, "LAK": {"specific_resistance_fOhm_m2": 2.05, "conductance_per_fOhm_m2": 0.3583, "perfect_crystal's_ballistic_conductance_per_fOhm_m2": {"lower Cu": 1.11, "upper Ru": 1.7}, "percent_of_channels_reflected": {"lower Cu": 67.8, "upper Ru": 78.9}, "percent_that_must_reflect_for_want_of_a_channel_at_the_same_wavevector_of_this_cell": {"lower Cu": 0.0, "upper Ru": 34.0}, "change_in_the_resistance_on_every_other_k_point_percent": 0.7}}, "range_across_methods_as_percent_of_their_mean": 17.3, "what_it_adds_to_a_via_of_10_by_10_nm_in_r²SCAN_ohm": 18.5}, "adhesion": {"lower Cu | Ta": {"work_of_adhesion_J_m2": {"r²SCAN": 3.51, "PBEsol": 3.63, "RPBE": 2.79}, "work_functions_of_the_parted_faces_in_r²SCAN_eV": {"lower half": 4.84, "upper half": 4.85}}, "Ta | upper Ru": {"work_of_adhesion_J_m2": {"r²SCAN": 5.31, "PBEsol": 5.44, "RPBE": 4.57}, "work_functions_of_the_parted_faces_in_r²SCAN_eV": {"lower half": 4.84, "upper half": 4.97}}}, "other_low_forms": [{"r²SCAN_energy_over_the_given_form_J_m2": 0.016, "r²SCAN_specific_resistance_fOhm_m2": 1.87}], "with_copper_for_comparison": {"Cu(111) | 4 atomic planes of Ta(110) | Cu(111)": {"specific_resistance_fOhm_m2": {"r²SCAN": 1.41, "PBEsol": 1.27, "LAK": 1.63}, "work_of_adhesion_J_m2": {"r²SCAN": 3.49, "PBEsol": 3.61, "RPBE": 2.76}}}, "bonds_and_charges_in_r²SCAN": {"lower Cu | Ta": {"spacing_of_the_two_first_layers_A": 2.31, "their_ranges_of_heights_A": [0.4, 0.11], "pairs_of_the_two_materials": {"Cu-Ta": {"shortest_A": 2.52, "within_3.32_A": {"per_nm2": 47.5, "mean_A": 2.87}}}, "atoms_at_the_interface": {"lower Cu": {"Cu": {"atoms": 25, "mean_bader_charge_e": -0.21}}, "Ta": {"Ta": {"atoms": 18, "mean_bader_charge_e": 0.24}}}}, "Ta | upper Ru": {"spacing_of_the_two_first_layers_A": 2.29, "their_ranges_of_heights_A": [0.03, 0.1], "pairs_of_the_two_materials": {"Ta-Ru": {"shortest_A": 2.57, "within_3.48_A": {"per_nm2": 44.7, "mean_A": 2.88}}}, "atoms_at_the_interface": {"Ta": {"Ta": {"atoms": 18, "mean_bader_charge_e": 0.39}}, "upper Ru": {"Ru": {"atoms": 22, "mean_bader_charge_e": -0.34}}}}, "the leads' deeper relaxed planes": {"lower Cu": {"Cu": {"atoms": 50, "mean_bader_charge_e": 0.0}}, "upper Ru": {"Ru": {"atoms": 44, "mean_bader_charge_e": 0.01}}}, "net_bader_charge_e_per_nm2": {"lower Cu": -3.9, "Ta": 9.2, "upper Ru": -5.2}}, "structure": {"about": "The relaxed slab. Its first 50 atoms and its next 44 are perfect crystal, which the lower and the upper lead continue.", "cell_A": [[9.2386, 0.0, 0.0], [2.3973, 15.0275, 0.0], [0.0, 0.0, 42.0]], "atoms_A": [["Cu", 4.894, 3.896, 8.562], ["Cu", 4.168, 6.3, 8.562], ["Cu", 3.443, 8.705, 8.562], ["Cu", 2.718, 11.109, 8.562], ["Cu", 11.232, 13.513, 8.562], ["Cu", 8.11, 0.89, 8.562], ["Cu", 7.384, 3.295, 8.562], ["Cu", 6.659, 5.699, 8.562], ["Cu", 5.934, 8.104, 8.562], ["Cu", 5.209, 10.508, 8.562], ["Cu", 4.484, 12.912, 8.562], ["Cu", 1.362, 0.289, 8.562], ["Cu", 0.637, 2.694, 8.562], ["Cu", 9.15, 5.098, 8.562], ["Cu", 8.425, 7.502, 8.562], ["Cu", 7.7, 9.907, 8.562], ["Cu", 6.975, 12.311, 8.562], ["Cu", 6.25, 14.716, 8.562], ["Cu", 3.128, 2.093, 8.562], ["Cu", 2.403, 4.497, 8.562], ["Cu", 1.678, 6.901, 8.562], ["Cu", 10.191, 9.306, 8.562], ["Cu", 9.466, 11.71, 8.562], ["Cu", 8.741, 14.115, 8.562], ["Cu", 5.619, 1.491, 8.562], ["Cu", 3.807, 4.87, 6.5], ["Cu", 3.082, 7.274, 6.5], ["Cu", 2.357, 9.679, 6.5], ["Cu", 10.871, 12.083, 6.5], ["Cu", 10.146, 14.487, 6.5], ["Cu", 7.023, 1.864, 6.5], ["Cu", 6.298, 4.269, 6.5], ["Cu", 5.573, 6.673, 6.5], ["Cu", 4.848, 9.077, 6.5], ["Cu", 4.123, 11.482, 6.5], ["Cu", 3.398, 13.886, 6.5], ["Cu", 0.276, 1.263, 6.5], ["Cu", 8.789, 3.668, 6.5], ["Cu", 8.064, 6.072, 6.5], ["Cu", 7.339, 8.476, 6.5], ["Cu", 6.614, 10.881, 6.5], ["Cu", 5.889, 13.285, 6.5], ["Cu", 2.767, 0.662, 6.5], ["Cu", 2.041, 3.066, 6.5], ["Cu", 1.316, 5.471, 6.5], ["Cu", 9.83, 7.875, 6.5], ["Cu", 9.105, 10.28, 6.5], ["Cu", 8.38, 12.684, 6.5], ["Cu", 5.257, 0.061, 6.5], ["Cu", 4.532, 2.465, 6.5], ["Ru", 8.745, 0.148, 32.727], ["Ru", 6.443, 1.514, 32.727], ["Ru", 4.142, 2.88, 32.727], ["Ru", 1.84, 4.246, 32.727], ["Ru", 8.777, 5.612, 32.727], ["Ru", 6.475, 6.978, 32.727], ["Ru", 4.174, 8.345, 32.727], ["Ru", 1.872, 9.711, 32.727], ["Ru", 8.809, 11.077, 32.727], ["Ru", 6.507, 12.443, 32.727], ["Ru", 4.206, 13.809, 32.727], ["Ru", 1.824, 1.514, 32.727], ["Ru", 8.761, 2.88, 32.727], ["Ru", 6.459, 4.246, 32.727], ["Ru", 4.158, 5.612, 32.727], ["Ru", 1.856, 6.978, 32.727], ["Ru", 8.793, 8.345, 32.727], ["Ru", 6.491, 9.711, 32.727], ["Ru", 4.19, 11.077, 32.727], ["Ru", 11.126, 12.443, 32.727], ["Ru", 8.825, 13.809, 32.727], ["Ru", 4.126, 0.148, 32.727], ["Ru", 7.196, 0.146, 34.86], ["Ru", 4.895, 1.512, 34.86], ["Ru", 2.593, 2.878, 34.86], ["Ru", 9.53, 4.244, 34.86], ["Ru", 7.228, 5.61, 34.86], ["Ru", 4.927, 6.976, 34.86], ["Ru", 2.625, 8.342, 34.86], ["Ru", 9.562, 9.709, 34.86], ["Ru", 7.26, 11.075, 34.86], ["Ru", 4.958, 12.441, 34.86], ["Ru", 2.657, 13.807, 34.86], ["Ru", 0.275, 1.512, 34.86], ["Ru", 7.212, 2.878, 34.86], ["Ru", 4.911, 4.244, 34.86], ["Ru", 2.609, 5.61, 34.86], ["Ru", 9.546, 6.976, 34.86], ["Ru", 7.244, 8.342, 34.86], ["Ru", 4.943, 9.709, 34.86], ["Ru", 2.641, 11.075, 34.86], ["Ru", 9.578, 12.441, 34.86], ["Ru", 7.276, 13.807, 34.86], ["Ru", 2.577, 0.146, 34.86], ["Cu", 8.107, 1.006, 14.533], ["Cu", 7.391, 3.293, 14.75], ["Cu", 6.866, 5.692, 14.646], ["Cu", 5.953, 7.966, 14.865], ["Cu", 5.353, 10.624, 14.845], ["Cu", 4.462, 12.924, 14.856], ["Cu", 1.438, 0.573, 14.894], ["Cu", 0.544, 2.863, 14.718], ["Cu", 9.245, 5.288, 14.784], ["Cu", 8.508, 7.575, 14.5], ["Cu", 7.684, 9.836, 14.778], ["Cu", 7.179, 12.312, 14.728], ["Cu", 6.272, 14.598, 14.882], ["Cu", 3.243, 2.278, 14.88], ["Cu", 2.353, 4.58, 14.825], ["Cu", 1.76, 7.186, 14.87], ["Cu", 10.119, 9.462, 14.63], ["Cu", 9.527, 11.812, 14.753], ["Cu", 8.902, 14.144, 14.551], ["Cu", 5.613, 1.377, 14.82], ["Cu", 5.066, 3.945, 14.797], ["Cu", 4.169, 6.24, 14.876], ["Cu", 3.536, 8.951, 14.898], ["Cu", 2.645, 11.25, 14.784], ["Cu", 11.33, 13.761, 14.827], ["Cu", 7.013, 1.947, 12.61], ["Cu", 6.337, 4.332, 12.636], ["Cu", 5.604, 6.717, 12.706], ["Cu", 4.909, 9.152, 12.769], ["Cu", 4.166, 11.55, 12.736], ["Cu", 3.479, 13.991, 12.744], ["Cu", 0.362, 1.358, 12.645], ["Cu", 8.811, 3.772, 12.655], ["Cu", 8.131, 6.14, 12.567], ["Cu", 7.334, 8.545, 12.624], ["Cu", 6.652, 10.947, 12.681], ["Cu", 5.927, 13.332, 12.727], ["Cu", 2.842, 0.745, 12.786], ["Cu", 2.091, 3.146, 12.726], ["Cu", 1.384, 5.583, 12.71], ["Cu", 9.928, 7.97, 12.596], ["Cu", 9.106, 10.374, 12.628], ["Cu", 8.43, 12.747, 12.593], ["Cu", 5.272, 0.113, 12.663], ["Cu", 4.579, 2.535, 12.729], ["Cu", 3.846, 4.926, 12.736], ["Cu", 3.165, 7.368, 12.775], ["Cu", 2.422, 9.768, 12.698], ["Cu", 10.92, 12.193, 12.681], ["Cu", 10.235, 14.57, 12.565], ["Cu", 5.966, 2.92, 10.594], ["Cu", 5.246, 5.326, 10.617], ["Cu", 4.539, 7.736, 10.649], ["Cu", 3.821, 10.136, 10.639], ["Cu", 3.099, 12.542, 10.641], ["Cu", 2.392, 14.94, 10.596], ["Cu", 8.48, 2.313, 10.608], ["Cu", 7.746, 4.711, 10.581], ["Cu", 7.01, 7.123, 10.592], ["Cu", 6.285, 9.536, 10.612], ["Cu", 5.568, 11.94, 10.628], ["Cu", 4.862, 14.349, 10.652], ["Cu", 1.752, 1.72, 10.628], ["Cu", 1.015, 4.122, 10.634], ["Cu", 9.539, 6.52, 10.586], ["Cu", 8.788, 8.925, 10.596], ["Cu", 8.052, 11.328, 10.585], ["Cu", 7.326, 13.738, 10.603], ["Cu", 4.213, 1.122, 10.634], ["Cu", 3.494, 3.525, 10.637], ["Cu", 2.783, 5.933, 10.648], ["Cu", 2.077, 8.33, 10.611], ["Cu", 10.567, 10.73, 10.623], ["Cu", 9.842, 13.127, 10.581], ["Cu", 6.699, 0.509, 10.589], ["Ta", 3.844, 14.225, 17.121], ["Ta", 8.397, 0.858, 17.035], ["Ta", 6.064, 2.573, 17.089], ["Ta", 3.756, 4.214, 17.101], ["Ta", 1.476, 5.868, 17.108], ["Ta", 8.397, 7.547, 17.018], ["Ta", 6.113, 9.259, 17.109], ["Ta", 3.832, 10.888, 17.104], ["Ta", 10.764, 12.554, 17.088], ["Ta", 8.413, 14.238, 17.037], ["Ta", 3.754, 0.899, 17.12], ["Ta", 1.482, 2.529, 17.091], ["Ta", 8.386, 4.217, 17.067], ["Ta", 6.04, 5.894, 17.065], ["Ta", 3.798, 7.56, 17.126], ["Ta", 1.538, 9.199, 17.069], ["Ta", 8.439, 10.908, 17.069], ["Ta", 6.107, 12.569, 17.087], ["Ta", 3.832, 12.568, 19.409], ["Ta", 10.76, 14.237, 19.379], ["Ta", 6.065, 0.873, 19.38], ["Ta", 3.755, 2.542, 19.412], ["Ta", 1.444, 4.216, 19.394], ["Ta", 8.38, 5.89, 19.362], ["Ta", 6.102, 7.559, 19.396], ["Ta", 3.81, 9.221, 19.417], ["Ta", 10.755, 10.894, 19.38], ["Ta", 8.45, 12.566, 19.371], ["Ta", 6.15, 14.238, 19.409], ["Ta", 1.439, 0.872, 19.411], ["Ta", 8.374, 2.543, 19.365], ["Ta", 6.066, 4.216, 19.382], ["Ta", 3.768, 5.89, 19.41], ["Ta", 1.472, 7.555, 19.396], ["Ta", 8.434, 9.222, 19.366], ["Ta", 6.139, 10.894, 19.401], ["Ta", 3.821, 10.892, 21.702], ["Ta", 10.759, 12.566, 21.688], ["Ta", 8.461, 14.235, 21.686], ["Ta", 3.756, 0.873, 21.713], ["Ta", 1.446, 2.542, 21.701], ["Ta", 8.387, 4.217, 21.682], ["Ta", 6.093, 5.889, 21.691], ["Ta", 3.793, 7.559, 21.715], ["Ta", 1.494, 9.225, 21.693], ["Ta", 8.442, 10.89, 21.684], ["Ta", 6.146, 12.565, 21.697], ["Ta", 3.838, 14.236, 21.709], ["Ta", 8.37, 0.874, 21.689], ["Ta", 6.072, 2.54, 21.694], ["Ta", 3.77, 4.215, 21.701], ["Ta", 1.467, 5.892, 21.699], ["Ta", 8.411, 7.56, 21.684], ["Ta", 6.121, 9.222, 21.704], ["Ta", 3.803, 9.213, 24.055], ["Ta", 10.725, 10.888, 24.03], ["Ta", 8.426, 12.562, 24.026], ["Ta", 6.142, 14.241, 24.052], ["Ta", 1.461, 0.886, 24.058], ["Ta", 8.411, 2.556, 24.039], ["Ta", 6.113, 4.22, 24.031], ["Ta", 3.813, 5.883, 24.044], ["Ta", 1.502, 7.545, 24.053], ["Ta", 8.425, 9.215, 24.047], ["Ta", 6.108, 10.888, 24.033], ["Ta", 3.804, 12.564, 24.032], ["Ta", 10.757, 14.24, 24.046], ["Ta", 6.087, 0.887, 24.054], ["Ta", 3.793, 2.555, 24.046], ["Ta", 1.49, 4.22, 24.034], ["Ta", 8.43, 5.883, 24.035], ["Ta", 6.126, 7.548, 24.054], ["Ru", 7.2, 0.113, 26.374], ["Ru", 4.867, 1.478, 26.345], ["Ru", 2.541, 2.854, 26.3], ["Ru", 9.468, 4.237, 26.279], ["Ru", 7.175, 5.623, 26.29], ["Ru", 4.893, 7.002, 26.334], ["Ru", 2.621, 8.37, 26.369], ["Ru", 9.591, 9.73, 26.351], ["Ru", 7.313, 11.084, 26.31], ["Ru", 5.013, 12.433, 26.307], ["Ru", 2.692, 13.785, 26.347], ["Ru", 0.247, 1.479, 26.345], ["Ru", 7.161, 2.854, 26.298], ["Ru", 4.851, 4.237, 26.279], ["Ru", 2.554, 5.622, 26.293], ["Ru", 9.512, 7.001, 26.332], ["Ru", 7.241, 8.371, 26.367], ["Ru", 4.972, 9.731, 26.353], ["Ru", 2.693, 11.082, 26.309], ["Ru", 9.632, 12.435, 26.305], ["Ru", 7.312, 13.782, 26.347], ["Ru", 2.58, 0.113, 26.376], ["Ru", 8.758, 0.14, 28.484], ["Ru", 6.438, 1.514, 28.466], ["Ru", 4.121, 2.882, 28.448], ["Ru", 1.814, 4.245, 28.443], ["Ru", 8.755, 5.608, 28.446], ["Ru", 6.467, 6.976, 28.461], ["Ru", 4.183, 8.349, 28.479], ["Ru", 1.897, 9.721, 28.486], ["Ru", 8.841, 11.083, 28.479], ["Ru", 6.539, 12.438, 28.48], ["Ru", 4.231, 13.797, 28.487], ["Ru", 1.818, 1.514, 28.467], ["Ru", 8.74, 2.882, 28.449], ["Ru", 6.433, 4.245, 28.441], ["Ru", 4.136, 5.607, 28.446], ["Ru", 1.848, 6.975, 28.461], ["Ru", 8.803, 8.349, 28.479], ["Ru", 6.517, 9.72, 28.485], ["Ru", 4.221, 11.083, 28.48], ["Ru", 11.159, 12.437, 28.479], ["Ru", 8.85, 13.798, 28.487], ["Ru", 4.139, 0.14, 28.484], ["Ru", 7.2, 0.147, 30.592], ["Ru", 4.891, 1.516, 30.589], ["Ru", 2.584, 2.882, 30.588], ["Ru", 9.518, 4.243, 30.589], ["Ru", 7.219, 5.604, 30.588], ["Ru", 4.922, 6.968, 30.587], ["Ru", 2.628, 8.338, 30.591], ["Ru", 9.573, 9.71, 30.592], ["Ru", 7.277, 11.076, 30.595], ["Ru", 4.975, 12.438, 30.596], ["Ru", 2.668, 13.803, 30.594], ["Ru", 0.271, 1.517, 30.589], ["Ru", 7.203, 2.882, 30.588], ["Ru", 4.899, 4.243, 30.589], ["Ru", 2.6, 5.604, 30.588], ["Ru", 9.541, 6.968, 30.588], ["Ru", 7.247, 8.338, 30.591], ["Ru", 4.953, 9.709, 30.592], ["Ru", 2.657, 11.076, 30.596], ["Ru", 9.594, 12.438, 30.596], ["Ru", 7.288, 13.803, 30.594], ["Ru", 2.581, 0.147, 30.592]]}, "run_times": ["r²SCAN relaxation of a bulk crystal, in our DFT code, 3 runs (1 to 2 atoms): 5 to 7 s each on 8 vCPUs (AMD EPYC).", "r²SCAN relaxation of the bulk crystals on their common plane lattice, in our DFT code (1 atoms): 177 s on 16 vCPUs (Intel Xeon).", "search for the stack's forms with the learned potentials PET-MAD-XS and PET-MAD, 2 runs (307 atoms): 1,243 to 1,561 s each on 32 vCPUs (AMD EPYC).", "r²SCAN relaxation of the stack, in our DFT code, 6 runs (304 to 307 atoms): 73 to 142 s each on one H100.", "r²SCAN single point of a strained bulk crystal, in our DFT code (1 atoms): 196 s on 16 vCPUs (Intel Xeon).", "r²SCAN single point, in our DFT code, 6 runs (110 to 307 atoms): 55 to 359 s each on one H100.", "r²SCAN relaxation of one of the parted halves, in our DFT code, 4 runs (110 to 197 atoms): 15 to 32 s each on one H100.", "PBEsol relaxation of a bulk crystal, in our DFT code, 2 runs (1 to 2 atoms): 5 to 10 s each on 8 vCPUs (AMD EPYC).", "PBEsol single point, in our DFT code, 5 runs (110 to 307 atoms): 28 to 135 s each on one H100.", "RPBE relaxation of a bulk crystal, in our DFT code, 2 runs (1 to 2 atoms): 5 to 7 s each on 8 vCPUs (AMD EPYC).", "RPBE single point, in our DFT code, 5 runs (110 to 307 atoms): 31 to 134 s each on one H100.", "PBEsol single point, in our DFT code, in which at least one calculation stopped for want of memory, 2 runs: 333 to 453 s each on 32 vCPUs (AMD EPYC, Intel Xeon).", "RPBE single point, in our DFT code, in which at least one calculation stopped for want of memory, 2 runs: 215 to 334 s each on 32 vCPUs (AMD EPYC).", "r²SCAN transmission in our DFT code, 2 runs (564 atoms): 620 to 904 s each on one H100.", "PBEsol transmission in our DFT code (564 atoms): 520 s on one H100.", "transmission in our DFT code, with no result as it ran out of memory: 212 s on one H100.", "LAK transmission in our DFT code, in which at least one calculation stopped for want of memory: 19 s on 32 vCPUs (Intel Xeon).", "LAK transmission in our DFT code (564 atoms): 1,016 s on one H100."]}